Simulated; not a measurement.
{"formula": "SrFeAlO4", "space_group": "I-4", "property": "band gap", "method": {"name": "HSE06, without phonons or spin–orbit coupling", "program": "our DFT code", "known_error": "In our tests on 44 magnetic insulators of 3d metals, HSE06 missed the measured gap, mostly an edge of absorption, by 0.7 eV on average, and was usually too wide."}, "notes": ["Whether the gap is direct is judged in the zone of the magnetic cell, which is twice as large as the crystal's primitive cell and folds its bands.", "Excitations within a partly filled d shell can absorb light far below this gap.", "The remaining notes are on the crystal's structure and ground state.", "r²SCAN+U can choose the wrong magnetic order, or give one to a crystal that really has none."], "values": {"band_gap_eV": 4.34, "gap_type": "direct", "least_direct_gap_eV": 4.34, "sizes_of_the_largest_moments_within_atomic_spheres_μB": {"Fe": 3.77, "O": 0.16}}, "structure": {"cell": {"a": 5.365, "c": 7.281}, "sites": [["Sr", "2a", 0, 0, 0], ["Fe", "2c", 0, 0.5, 0.25], ["Al", "2b", 0, 0, 0.5], ["O", "8g", 0.152, 0.2333, 0.3708]], "relaxed_in": "r²SCAN+U (U = 2.5 eV on Fe)", "starting_structure": "a calculated one from the Alexandria database"}, "ground_state": {"method": "r²SCAN+U", "program": "our DFT code", "energy_above_hull_meV_per_atom": 108, "band_gap_eV": 3.2, "magnetic_order": "antiferromagnetic"}, "repeats": [{"of": "a hybrid functional", "report": ["VASP repeated HSE06 on the ground state's structure, at the same band edges, and found a gap of 4.34 eV. It ran on a coarse k-mesh. Its gap is corrected by the change in our DFT code's from that mesh to a finer one, which is under 0.01 eV and is included in that figure.", "Moments in HSE06: Fe 3.77 (3.73 before), O 0.16 (0.15 before) μB, with a net moment of 0.00 μB per formula unit."], "run_times": {"this_calculation": ["Our DFT code, HSE06 single point with band energies (14 atoms, 16 k-points, bands at 2 k-points, spin-polarised): 19 s on 16 vCPUs (AMD EPYC)."]}}], "run_times": {"this_property": ["Our DFT code, HSE06 single point with band energies (14 atoms, 30 k-points, bands at 7 k-points, spin-polarised): 37 s on 16 vCPUs (AMD EPYC)."]}}